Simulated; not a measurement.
{"formula": "HfPdCu2", "space_group": "Pmmn", "property": "relaxed structure and formation energy", "method": {"name": "r²SCAN", "program": "dft", "known_error": "On alloys and other crystals with few anions or none in our tests, it missed measured formation enthalpies by 0.05 eV per atom and volumes by 1.5% on average. Its competing phases and elements may have used any of our builds. Put on one zero, their energies agreed within 0.13 meV per atom in nine of ten, but about one magnetic run in fifty ended in another state."}, "notes": ["A learned potential took the relaxation's first steps, and DFT finished it. No distortion of lower symmetry was looked for, except any that an order of spins or orbitals brings, so the crystal may be unstable against one.", "The values with spin–orbit coupling rest on a further run, with no atom moved. All the others leave it out.", "The hull is built from a list of measured and predicted phases of these elements, in the same method. Most of those were relaxed by a learned potential and then loosely by DFT, which in a few left the potential's cell as it was.", "In our tests the cohesive energies of 22 transition metals missed by 0.4 eV per atom on average, and a compound carries its elements' errors in proportion.", "The states at the Fermi level are averaged over about 0.1 eV.", "The formation energy is relative to hcp Hf, fcc Pd (ferromagnetic in r²SCAN, unlike the real metal; the moments lower that metal by about 10 meV per Pd atom) and fcc Cu.", "Our list of phases has no other structure of this formula, so none was compared."], "values": {"formation_energy_eV_per_atom": -0.386, "energy_above_hull_meV_per_atom": 51, "cohesive_energy_eV_per_atom": 4.95, "band_gap_eV": 0.0, "states_at_fermi_level_per_eV_per_atom": 0.42, "unenhanced_sommerfeld_coefficient_mJ_per_K2_per_mol_of_atoms": 1.0, "density_g_per_cm3": 11.68, "volume_Å3_per_atom": 14.64, "magnetic_order": "none", "formation_energy_with_spin_orbit_eV_per_atom": -0.388, "band_gap_with_spin_orbit_eV": 0.0, "states_at_fermi_level_with_spin_orbit_per_eV_per_atom": 0.42, "dimensions_of_bonding": 3, "is_polar": false, "nearest_neighbours_Å": {"Cu–Cu": 2.63, "Pd–Cu": 2.64, "Hf–Pd": 2.7}, "neighbours": {"Hf": "4 Pd (2 at 2.70 and 2 at 2.73 Å) and 8 Cu (4 at 2.75 and 4 at 2.80 Å) [anticuboctahedron]", "Pd": "8 Cu (2 at 2.64, 2 at 2.80 and 4 at 2.81 Å) and 4 Hf (2 at 2.70 and 2 at 2.73 Å) [anticuboctahedron]", "Cu": "4 Cu (1 at 2.63, 2 at 2.68 and 1 at 2.77 Å), 4 Pd (1 at 2.64, 1 at 2.80 and 2 at 2.81 Å) and 4 Hf (2 at 2.75 and 2 at 2.80 Å) [anticuboctahedron]"}, "shortest_distances_of_other_pairs_Å": {"Hf–Hf": 3.8, "Pd–Pd": 3.88}, "lowest_mixture_of_other_formulas": [{"formula": "HfPdCu", "space_group": "I4mm", "share_of_atoms": 0.5, "formation_energy_eV_per_atom": -0.541, "structure_is_from": "Alexandria"}, {"formula": "HfPdCu4", "space_group": "F-43m", "share_of_atoms": 0.5, "formation_energy_eV_per_atom": -0.333, "structure_is_from": "OQMD"}], "energy_above_that_mixture_meV_per_atom": 51}, "structure": {"origin_choice": 2, "cell": {"a": 4.556, "b": 5.402, "c": 4.757}, "sites": [["Hf", "2a", 0.25, 0.25, 0.1481], ["Pd", "2b", 0.25, 0.75, 0.1682], ["Cu", "4e", 0.25, 0.5062, 0.648]], "relaxed_in": "r²SCAN", "before_relaxation": {"source": "a calculated one, made by putting other elements into a structure from the Materials Project or the Crystallography Open Database and relaxing it with the learned potential PET-OMat", "space_group": "Pmmn", "origin_choice": 2, "cell": {"a": 4.549, "b": 5.475, "c": 4.804}, "sites": [["Hf", "2a", 0.25, 0.25, 0.1451], ["Pd", "2b", 0.25, 0.75, 0.1692], ["Cu", "4e", 0.25, 0.5058, 0.6475]]}}, "notes_on_the_results": {"notes": ["No lower state came from starting with parallel or opposed spins."]}, "run_times": {"relaxation_and_ground_state": ["The learned potential PET-MAD, first guess at the structure, which DFT may not use (8 atoms): 19 s on 4 vCPUs (AMD EPYC).", "r²SCAN single point, 7 runs (8 atoms): from 10 s (256 k-points, light settings) to 31 s (784 k-points) on 4 vCPUs (AMD EPYC), summing to 2.5 min.", "r²SCAN single point, 4 runs (16 atoms, 128 k-points, spin-polarised, light settings): 12 to 18 s each on 16 vCPUs (AMD EPYC), summing to 61 s.", "r²SCAN relaxation (8 atoms, 336 k-points, 6 steps): 12 s on 16 vCPUs (AMD EPYC).", "r²SCAN single point with band energies (8 atoms, 360 k-points, bands at 320 k-points): 11 s on 16 vCPUs (AMD EPYC).", "r²SCAN single point with density of states (8 atoms, 192 k-points, 1,536-point k-mesh for the density of states): 11 s on 16 vCPUs (AMD EPYC).", "r²SCAN+SOC single point with density of states (8 atoms, 192 k-points, 1,536-point k-mesh for the density of states): 37 s on 16 vCPUs (AMD EPYC).", "Together these used 46 vCPU-minutes."]}}